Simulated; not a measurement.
{"formula": "RbAuSe2", "space_group": "P4/mbm", "property": "spin–orbit splittings at the band edges", "method": {"name": "r²SCAN with spin–orbit coupling", "program": "dft", "known_error": "In our tests on 11 semiconductors with no atom heavier than tellurium, r²SCAN's split-off energies were typically 5% under the measured ones (in Carrier and Wei, arXiv:cond-mat/0403409), while its gaps are usually too narrow, and its spin splittings have had only one test against measurement (Sakano et al., arXiv:1205.3005)."}, "notes": ["The bands, and so the gap, were made self-consistent with spin–orbit coupling, with no atom moved.", "The crystal has an inversion, which with time reversal keeps every level twofold, so no band's spins are split.", "Coordinates of k are in the reciprocal axes of the conventional cell.", "The remaining notes are on the crystal's structure and ground state.", "The gap in r²SCAN+rVV10 is typically 20 to 30% too narrow, by our tests."], "caution": "The crystal's structure or ground state is in some doubt; see the notes after the results.", "values": {"r²SCAN_gap_without_the_coupling_eV": 1.13, "r²SCAN_gap_with_the_coupling_eV": 1.12, "valence_top_at": "Γ", "conduction_bottom_at": "near k = (0.5, 0.5, 0.22)", "valence_spin_splitting_meV": 0, "valence_spin_splitting_coefficient_α_eV_Å": 0, "conduction_spin_splitting_meV": 0, "conduction_spin_splitting_coefficient_α_eV_Å": 0}, "structure": {"cell": {"a": 7.891, "c": 3.706}, "sites": [["Rb", "2a", 0, 0, 0], ["Au", "2d", 0, 0.5, 0], ["Se", "4h", 0.1488, 0.6488, 0.5]], "relaxed_in": "r²SCAN+rVV10", "starting_structure": "a calculated one, made by putting other elements into a structure from the Materials Project or the Crystallography Open Database and relaxing it with the learned potential PET-OMat"}, "ground_state": {"method": "r²SCAN+rVV10", "program": "dft", "energy_above_hull_meV_per_atom": 0, "magnetic_order": "none"}, "notes_on_the_results": {"notes": ["Without the coupling, neither edge is a threefold level that lies clear of the other bands, so no split-off energy is given.", "The remaining notes are on the crystal's structure and ground state.", "Learned potentials relaxed some other structures of this formula and put them higher, and DFT didn't calculate them, so one may still be lower."]}, "run_times": {"this_property": ["r²SCAN single point, 2 runs (8 atoms): 9 s (54 k-points) and 18 s (160 k-points) on 4 vCPUs (Intel Xeon).", "r²SCAN single point with band energies, 3 runs (8 atoms, 54 k-points): from 14 s (bands at 24 k-points) to 21 s (bands at 49 k-points) on 4 vCPUs (Intel Xeon), summing to 51 s.", "r²SCAN+SOC single point with band energies (8 atoms, 54 k-points, with a search for the band edges over many further k-points): 10 s on 16 vCPUs (Intel Xeon).", "Together these used 7.9 vCPU-minutes."]}}